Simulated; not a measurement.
{"material": "amorphous SiO₂/largely crystalline HfO₂ with an oxide layer of 50% Ca and 50% Na", "family": "dipole layers between amorphous silica and largely crystalline hafnia", "design": {"dopant": "Na", "codopant": "Ca", "share": 50}, "added_cations_1e14_per_cm2": {"Ca": 3.63, "Na": 3.63}, "method": "Learned potentials made this structure. NEP89 quenched the two films, and PET-MAD relaxed them, and then, with every mass set to 25 u, melted the middle of the stack at 5000 K, held it at 3200 K for 4.5 ps, cooled it to 1400 K in 9 ps and then to 100 K, and relaxed it. r²SCAN at 500 eV (PAW, Γ point, dipole correction) then relaxed it for up to 12 steps, towards 0.12 eV/Å. Atoms tagged 0 stayed where the potentials put them, and those tagged 2 moved as one body. The undoped stacks' and crystalline oxides' values were calculated beforehand in the DFT code, with the same PAW files. A threshold shift is the vacuum step of a blank, which is the same stack with a layer of HfO₂, less this stack's.", "check_against_measurements": "This method missed its check: for six elements, differences between mean shifts were 0.32 V off, where 0.25 was allowed and predicting no change gives 0.44. That supports a large change's direction, and not its size. The other quantities are unchecked. No measured shift was compared for Ca. No measured shift was compared for Na.", "limits": "There is no silicon channel, gate metal or fixed charge, and the layer was put at the interface by hand. The potentials have no explicit long-range electrostatics. PET-MAD's energies favour large dipoles more than r²SCAN's do, so it probably exaggerates differences between layers. The slab's free faces can set its gap. The melt's height is fixed by an assumed volume for each oxide, which the added thickness mostly repeats.", "note": "This is one small glass. Its step scatters from glass to glass by 0.6 to 1.2 V, depending on the layer, so only the mean of many is a prediction. A state's shares are as the DFT code divides it among the atoms, and another division would give other shares.", "zero_of_the_shifts": "The blank only adds HfO₂ to HfO₂, which should shift nothing, yet its vacuum step lies 0.26 ± 0.05 V from that of the stack with no layer, for an unknown cause. So the zero of these shifts is unsure by about that much, and those from the blank were mostly more negative than the measured ones.", "threshold_shift_of_all_cells_V": {"mean": -1.185, "standard_error": 0.087, "cells": 128, "mean_from_the_stack_with_no_layer": -0.92}, "r2SCAN": {"vacuum_step_hafnia_less_silica_eV": 0.041, "slab_gap_eV": 3.99, "highest_filled_state_shares": {"O": 0.95, "Si": 0.0, "Hf": 0.05, "Ca": 0.0, "Na": 0.0}, "lowest_empty_state_shares": {"O": 0.68, "Si": 0.28, "Hf": 0.0, "Ca": 0.01, "Na": 0.04}, "threshold_shift_V": -1.903, "largest_force_left_eV_per_angstrom": 0.096, "dopants": {"Ca": {"effective_coordination_number": 4.78, "oxygen_bond_angstrom": 2.332, "share_of_its_oxygens_on_Si": 0.71, "share_of_its_oxygens_on_Hf": 0.53}, "Na": {"effective_coordination_number": 3.89, "oxygen_bond_angstrom": 2.351, "share_of_its_oxygens_on_Si": 0.69, "share_of_its_oxygens_on_Hf": 0.5}}, "Si_O_Si_bridges": 42, "oxygens_on_one_Si": 12, "O_O_bonds": 0}, "structure_from_the_learned_potentials": {"cell_angstrom": [10.5, 10.5, 28.0], "elements": "O O O O Si O Si O O O O O Si O O Si Si Si O Si Si O O O Si O Si O O Si O O O Si O O O O O Si Si O O Si O O O O O Si Si O O O O O O Si Si O Si O O O Si Si O O Si O O Si O Hf Hf O O O O O O O O O O O O Hf O O Hf Hf O O O Hf Hf O O Hf O Hf Hf O Hf Hf Hf Hf O O Hf O Hf O O O O O O O O O O Hf O O O O Hf Hf Hf Hf O O O O Hf O Hf O O Hf O O O Ca O O Na Ca Na O O O Na Ca Ca Na", "tags": "01001111001000010100011011110001001000001110110010001011111100011010110121211222221112211222122211121112112111222212111121112122211212222221211111111111111111", "positions_angstrom": [[7.958, 3.794, 7.531], [6.124, 8.576, 9.94], [5.118, 6.359, 5.231], [9.864, 5.05, 5.98], [2.817, 9.78, 9.441], [1.05, 2.955, 9.859], [4.639, 4.57, 9.977], [9.66, 0.237, 13.846], [9.252, 0.925, 7.683], [0.346, 1.408, 5.55], [4.515, 4.409, 11.564], [6.62, 9.999, 7.545], [1.799, 3.466, 8.494], [5.679, 4.941, 7.32], [5.818, 0.955, 5.372], [0.679, 8.815, 10.975], [1.825, 1.175, 6.227], [0.65, 0.876, 13.706], [1.164, 7.209, 6.438], [4.845, 2.131, 5.923], [5.746, 4.946, 5.687], [5.983, 3.629, 9.564], [7.468, 2.342, 13.716], [1.703, 10.051, 6.233], [1.707, 1.853, 10.906], [6.255, 7.059, 12.128], [6.382, 7.052, 10.52], [3.105, 4.292, 13.823], [5.318, 7.782, 7.561], [0.31, 5.913, 7.012], [3.46, 8.271, 5.886], [2.922, 2.491, 11.719], [8.858, 8.914, 8.712], [5.643, 9.071, 8.494], [2.319, 8.93, 10.74], [2.117, 8.838, 8.311], [7.311, 4.863, 5.223], [4.976, 3.59, 5.171], [1.847, 2.175, 7.515], [2.095, 8.552, 6.713], [9.204, 7.429, 9.271], [10.469, 10.116, 10.169], [8.033, 0.65, 10.075], [9.296, 1.217, 6.053], [7.885, 6.717, 9.939], [3.338, 4.03, 9.092], [4.357, 10.012, 8.812], [9.771, 6.56, 8.038], [5.226, 6.095, 9.853], [6.4, 3.652, 8.004], [5.002, 7.804, 5.961], [8.697, 2.614, 5.477], [10.419, 7.526, 10.342], [8.28, 0.032, 5.504], [0.857, 1.963, 14.842], [0.636, 8.06, 15.196], [8.169, 7.296, 13.972], [9.134, 10.481, 9.137], [6.067, 2.456, 14.473], [0.596, 8.566, 12.574], [6.719, 10.214, 5.908], [3.318, 1.574, 5.649], [5.481, 2.404, 7.433], [0.722, 1.334, 12.086], [1.542, 8.619, 13.95], [8.514, 4.124, 6.035], [2.426, 0.793, 9.86], [6.064, 8.851, 5.283], [3.796, 3.464, 12.676], [1.85, 10.255, 14.003], [1.253, 4.799, 7.745], [6.726, 7.816, 13.555], [6.245, 2.465, 21.005], [8.682, 9.456, 18.651], [7.71, 2.463, 22.398], [2.995, 7.966, 14.001], [10.038, 2.555, 17.248], [0.992, 5.966, 21.009], [0.992, 9.47, 21.005], [0.995, 2.469, 21.015], [8.968, 9.479, 20.808], [3.756, 7.719, 22.764], [7.573, 0.667, 18.861], [2.019, 2.547, 17.238], [5.956, 3.887, 15.299], [6.562, 4.211, 22.827], [3.719, 9.48, 20.809], [0.874, 0.787, 17.523], [7.308, 9.417, 16.946], [3.754, 4.217, 22.775], [5.132, 7.714, 21.299], [7.715, 5.962, 22.397], [7.582, 4.222, 18.875], [1.317, 7.718, 22.817], [8.97, 2.466, 20.816], [5.126, 0.716, 21.297], [6.086, 4.165, 17.399], [4.764, 5.951, 17.095], [4.764, 9.436, 17.042], [10.376, 0.719, 21.3], [7.313, 2.431, 17.12], [6.106, 7.681, 17.324], [3.454, 9.481, 18.636], [6.568, 7.714, 22.823], [3.468, 5.99, 18.659], [6.073, 0.733, 17.377], [7.715, 9.467, 22.394], [3.436, 2.504, 18.755], [10.124, 0.733, 19.143], [2.307, 4.298, 19.004], [2.464, 5.966, 22.394], [6.242, 9.465, 21.009], [2.463, 2.467, 22.403], [9.002, 4.218, 22.771], [2.077, 5.921, 16.986], [1.311, 0.716, 22.826], [4.752, 2.484, 17.287], [10.066, 5.925, 17.161], [2.339, 7.715, 18.789], [10.104, 4.257, 19.191], [9.002, 0.715, 22.772], [10.117, 7.755, 19.039], [4.855, 4.261, 19.133], [8.683, 5.978, 18.645], [6.559, 0.716, 22.823], [4.857, 0.661, 19.101], [3.753, 0.719, 22.771], [1.314, 4.22, 22.829], [10.38, 7.719, 21.295], [8.653, 2.457, 18.707], [0.878, 7.745, 17.298], [10.378, 4.215, 21.303], [7.552, 7.719, 18.824], [8.969, 5.968, 20.811], [9.007, 7.72, 22.765], [3.722, 5.964, 20.811], [2.464, 9.47, 22.393], [3.72, 2.471, 20.817], [5.127, 4.212, 21.302], [9.997, 9.6, 17.119], [6.243, 5.962, 21.012], [0.844, 4.264, 17.605], [4.884, 7.716, 19.056], [7.283, 5.946, 17.046], [4.844, 2.401, 13.352], [8.98, 9.013, 15.091], [2.009, 9.572, 17.129], [5.706, 7.511, 14.864], [7.777, 5.336, 14.848], [7.968, 0.584, 12.405], [9.074, 2.153, 15.247], [5.727, 1.068, 15.332], [6.644, 9.43, 13.345], [2.321, 0.737, 18.965], [3.026, 2.511, 15.27], [4.593, 9.597, 14.597], [3.784, 6.076, 14.938], [5.89, 1.271, 9.62]]}, "structure_after_r2SCAN": {"cell_angstrom": [10.5, 10.5, 28.0], "elements": "O O O O Si O Si O O O O O Si O O Si Si Si O Si Si O O O Si O Si O O Si O O O Si O O O O O Si Si O O Si O O O O O Si Si O O O O O O Si Si O Si O O O Si Si O O Si O O Si O Hf Hf O O O O O O O O O O O O Hf O O Hf Hf O O O Hf Hf O O Hf O Hf Hf O Hf Hf Hf Hf O O Hf O Hf O O O O O O O O O O Hf O O O O Hf Hf Hf Hf O O O O Hf O Hf O O Hf O O O Ca O O Na Ca Na O O O Na Ca Ca Na", "tags": "01001111001000010100011011110001001000001110110010001011111100011010110121211222221112211222122211121112112111222212111121112122211212222221211111111111111111", "positions_angstrom": [[7.958, 3.794, 7.531], [6.165, 8.603, 9.921], [5.118, 6.359, 5.231], [9.864, 5.05, 5.98], [2.828, 9.789, 9.412], [1.13, 3.011, 9.899], [4.594, 4.676, 9.83], [9.892, 0.233, 13.664], [9.252, 0.925, 7.683], [0.346, 1.408, 5.55], [4.234, 4.697, 11.383], [6.62, 9.999, 7.545], [1.799, 3.466, 8.494], [5.679, 4.941, 7.32], [5.818, 0.955, 5.372], [0.683, 8.821, 10.904], [1.825, 1.175, 6.227], [0.908, 0.777, 13.596], [1.164, 7.209, 6.438], [4.845, 2.131, 5.923], [5.746, 4.946, 5.687], [5.943, 3.686, 9.56], [7.861, 2.57, 13.46], [1.703, 10.051, 6.233], [1.863, 1.895, 10.862], [6.238, 7.04, 12.041], [6.388, 7.063, 10.442], [3.276, 4.106, 13.73], [5.318, 7.782, 7.561], [0.31, 5.913, 7.012], [3.46, 8.271, 5.886], [3.246, 2.371, 11.524], [8.858, 8.914, 8.712], [5.643, 9.071, 8.494], [2.325, 8.959, 10.704], [2.117, 8.838, 8.311], [7.311, 4.863, 5.223], [4.976, 3.59, 5.171], [1.847, 2.175, 7.515], [2.095, 8.552, 6.713], [9.205, 7.43, 9.254], [10.417, 10.145, 10.202], [7.988, 0.693, 10.009], [9.296, 1.217, 6.053], [7.898, 6.707, 9.906], [3.351, 4.052, 8.941], [4.357, 10.012, 8.812], [9.771, 6.56, 8.038], [5.248, 6.166, 9.696], [6.4, 3.652, 8.004], [5.002, 7.804, 5.961], [8.697, 2.614, 5.477], [10.452, 7.527, 10.273], [8.28, 0.032, 5.504], [1.195, 1.607, 14.927], [0.944, 8.146, 14.952], [8.324, 7.478, 13.586], [9.098, 10.489, 9.119], [6.393, 2.734, 14.073], [0.648, 8.5, 12.479], [6.719, 10.214, 5.908], [3.318, 1.574, 5.649], [5.481, 2.404, 7.433], [0.918, 1.529, 12.108], [1.81, 8.573, 13.662], [8.514, 4.124, 6.035], [2.388, 0.795, 9.764], [6.064, 8.851, 5.283], [3.973, 3.511, 12.453], [2.166, 10.202, 13.573], [1.253, 4.799, 7.745], [6.85, 7.979, 13.295], [6.541, 2.771, 20.586], [8.984, 9.756, 18.252], [8.006, 2.769, 21.979], [3.244, 7.899, 13.634], [10.345, 2.913, 16.829], [1.288, 6.272, 20.589], [1.288, 9.776, 20.586], [1.291, 2.774, 20.596], [9.264, 9.784, 20.388], [4.052, 8.025, 22.345], [7.864, 0.962, 18.427], [2.338, 2.891, 16.855], [6.191, 4.175, 14.854], [6.858, 4.517, 22.408], [4.015, 9.786, 20.39], [1.194, 1.065, 17.045], [7.625, 9.696, 16.508], [4.051, 4.523, 22.356], [5.428, 8.02, 20.88], [8.011, 6.268, 21.978], [7.874, 4.501, 18.45], [1.613, 8.024, 22.398], [9.266, 2.772, 20.397], [5.422, 1.022, 20.878], [6.4, 4.451, 16.998], [5.087, 6.185, 16.71], [5.075, 9.75, 16.629], [10.672, 1.024, 20.881], [7.629, 2.705, 16.659], [6.404, 7.95, 16.907], [3.768, 9.782, 18.233], [6.864, 8.019, 22.404], [3.786, 6.271, 18.275], [6.374, 1.01, 16.97], [8.011, 9.773, 21.975], [3.733, 2.808, 18.355], [10.409, 1.052, 18.697], [2.605, 4.599, 18.655], [2.76, 6.272, 21.975], [6.538, 9.771, 20.59], [2.759, 2.773, 21.983], [9.298, 4.523, 22.352], [2.417, 6.205, 16.627], [1.607, 1.021, 22.407], [5.074, 2.763, 16.898], [10.383, 6.234, 16.786], [2.662, 8.009, 18.457], [10.388, 4.555, 18.789], [9.298, 1.021, 22.353], [10.409, 8.038, 18.678], [5.163, 4.552, 18.721], [8.98, 6.262, 18.239], [6.855, 1.022, 22.404], [5.175, 0.946, 18.688], [4.049, 1.024, 22.352], [1.61, 4.525, 22.41], [10.676, 8.024, 20.876], [8.973, 2.747, 18.284], [1.209, 8.014, 17.017], [10.674, 4.521, 20.884], [7.864, 8.008, 18.387], [9.265, 6.274, 20.392], [9.303, 8.025, 22.345], [4.018, 6.269, 20.392], [2.76, 9.776, 21.973], [4.016, 2.776, 20.398], [5.423, 4.518, 20.883], [10.333, 9.83, 16.754], [6.539, 6.267, 20.593], [1.169, 4.566, 17.237], [5.193, 8.007, 18.627], [7.611, 6.222, 16.602], [5.362, 2.72, 12.762], [9.296, 8.97, 14.865], [2.353, 9.823, 16.706], [5.927, 7.77, 14.664], [8.162, 5.414, 14.358], [8.181, 0.677, 12.276], [9.333, 2.202, 15.016], [5.892, 1.37, 14.883], [6.692, 9.555, 12.94], [2.644, 1.031, 18.504], [3.548, 2.42, 15.116], [4.733, 9.75, 14.295], [4.101, 6.064, 14.621], [5.731, 1.361, 10.027]]}, "run_times": ["melt and quench of 2 cells with the learned potential PET-MAD, 64 runs (158 atoms): 2,185 to 5,118 s each on 4 vCPUs (AMD EPYC, Intel Xeon).", "r²SCAN relaxation, 128 runs (158 atoms): 114 to 1,376 s each on 16 vCPUs (AMD EPYC, Intel Xeon).", "HSE06 single point, 4 runs (158 atoms): 381 to 628 s each on 16 vCPUs (AMD EPYC)."]}